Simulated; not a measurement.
{"formula": "Rb2Ag2SrCl6", "space_group": "C2/m", "property": "refractive index and optical absorption", "method": {"name": "r²SCAN+rVV10 by independent particles, moved to HSE06's gap, without excitons, local fields, phonons or spin–orbit coupling", "program": "dft", "known_error": "In our tests on 54 crystals with direct gaps over 1.2 eV, it missed the refractive index measured below the gap by 3% on average, while Abbe numbers were about a quarter too high, and absorption near the edge was often only half the measured."}, "notes": ["The onsets rest on HSE06's gap, which is too narrow in such halides, and leave out excitons, which lower a real edge and so take back part of that error. In our tests on five, that gap lay from 1.5 eV under the measured edge of absorption to 0.3 above it.", "The remaining notes are on the crystal's structure and ground state.", "r²SCAN+rVV10 puts Cu's and Ag's filled d levels too high, so such a compound's gap is typically 1 to 2 eV too narrow, and can close."], "structure": {"cell": {"a": 13.964, "b": 7.434, "c": 7.32, "beta": 118.1}, "sites": [["Rb", "4i", 0.2411, 0, 0.6865], ["Ag", "4i", 0.4253, 0, 0.2884], ["Sr", "2a", 0, 0, 0], ["Cl", "4i", 0.2271, 0, 0.1183], ["Cl", "8j", 0.0632, 0.2578, 0.3255]], "relaxed_in": "r²SCAN+rVV10", "starting_structure": "a calculated one from the Alexandria database"}, "values": {"refractive_index_at_long_wavelengths": 1.68, "electronic_permittivity": 2.82, "refractive_index_at_589_nm": 1.71, "refractive_index_at_589_nm_by_polarisation": {"at 3° from c": 1.68, "along b": 1.69, "nearly perpendicular to the bc plane": 1.74}, "birefringence_at_long_wavelengths": 0.055, "birefringence_at_589_nm": 0.059, "abbe_number": 38, "onset_of_direct_absorption_at_1_per_μm_eV": 4.69, "onset_above_band_gap_eV": 0.32, "onset_of_direct_absorption_at_10_per_μm_eV": 5.57, "direct_absorption_at_589_nm_per_μm": 0, "efficiency_of_an_ideal_solar_cell_0.5_μm_thick_by_direct_absorption_percent": 0.0}, "ground_state": {"method": "r²SCAN+rVV10", "program": "dft", "energy_above_hull_meV_per_atom": 76, "magnetic_order": "none"}, "notes_on_the_results": {"notes": ["Every transition is moved up by 0.99 eV, which makes the least direct gap 4.46 eV, as in HSE06. The band gap in HSE06 is 4.37 eV, and without phonons nothing is absorbed between the two.", "The transition across r²SCAN+rVV10's least direct gap, at Γ, is forbidden or nearly so: its Kane energy 2|p|²/m is under 0.01 eV. The first transition at that point whose mean Kane energy is 1 eV or more lies 1.81 eV higher.", "Some polarisation reaches 1 per μm at 4.59 eV, and at 5.12 eV all of them do, a spread of 0.52 eV. The first polarisation lies along b and the last at 12° from c, 90° apart.", "Up to 11 eV, the mean ε₂, smoothed by 0.1 eV, has peaks of 0.99 at 6.1 eV, 3.5 at 8.5 eV and 2.9 at 10.3 eV."]}, "run_times": {"this_property": ["HSE06 single point with band energies (11 atoms, 16 k-points, bands at 3 k-points): 21 s on 16 vCPUs (Intel Xeon).", "r²SCAN+rVV10 single point with independent-particle optics (11 atoms, 60 k-points, 118 bands, k·p interpolation between the k-points): 2.3 min on 4 vCPUs (Intel Xeon).", "r²SCAN+rVV10 single point with independent-particle optics (11 atoms, 60 k-points, 1 k-point for the optics, 30 empty bands): 53 s on 4 vCPUs (Intel Xeon).", "Together these used 18 vCPU-minutes."]}}